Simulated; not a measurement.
{"formula": "Ti4AlC2Bi", "space_group": "P-6m2", "property": "optical response and colour of a metal", "method": {"name": "r²SCAN", "program": "dft", "known_error": "In our tests on 21 metals, its reflectance near 633 nm missed the measured one by 4 percentage points in the median, but by 19 to 28 in copper, TiN and AuAl₂, and in an earlier test by 38 in VN."}, "notes": ["The spectrum is that of independent particles, without local fields or spin–orbit coupling. The free electrons' damping isn't calculated, but taken as 0.1 eV. The transitions between bands are smeared by 0.1 eV, and their lifetimes, which would smooth peaks and dips, are left out.", "A reflectance is a flat surface's at normal incidence, and the colour is that of its mirror reflection in daylight. They and ε are means over polarisations. The film is free-standing and has that mean ε, and the sunlight is AM1.5G. The sphere is far smaller than the wavelength, and a value for a range is a mean over photon energy. The dip is the lowest clear local minimum from 390 to 750 nm, and its place is only rough.", "The lowest plasmon is taken as the first energy at which ε₁ rises through zero with an ε₂ under 2, or under 5 if that zero is sharp. The strongest peak of energy loss can lie far higher. Over 8 eV ε₁ often grazes zero, so the plasmon can be many eV wide, and another zero could have counted. Its energy hasn't been tested against measurement."], "values": {"unscreened_plasma_energy_of_free_electrons_eV": 4.07, "least_unscreened_plasma_energy_over_polarisations_eV": 1.83, "polarisation_of_plasmon_and_onset": "across c", "lowest_plasmon_eV": 16.29, "interband_onset_eV": null, "reflectance_percent": {"450 nm": 42, "550 nm": 49, "633 nm": 53, "650 nm": 53}, "permittivity_at_633_nm": {"ε1": -0.53, "ε2": 18}, "dip_in_reflectance": {"wavelength_nm": 480, "reflectance_percent": 40}, "interband_ε2": {"0.5 eV": 69, "0.75 eV": 44, "1 eV": 30, "1.25 eV": 26, "1.5 eV": 23, "2 eV": 17, "3 eV": 14, "5 eV": 11}, "plasmonic_quality_−ε1/ε2_at_633_nm": 0.03, "colour_CIELAB": {"L*": 75, "a*": 3, "b*": 7, "C*": 7}, "sunlight_absorbed_by_an_opaque_piece_percent": 44, "daylight_through_a_10_nm_film_percent": 30, "width_of_hyperbolic_range_eV": 0.0, "absorption_of_a_small_sphere_in_water_um2_per_um3": {"400 to 700 nm": 15, "700 to 1350 nm": 5.7}, "mean_interband_ε2_from_800_to_2500_nm": 35}, "structure": {"cell": {"a": 3.173, "c": 13.655}, "sites": [["Ti", "2g", 0, 0, 0.3257], ["Ti", "2h", "1/3", "2/3", 0.1644], ["Al", "1a", 0, 0, 0], ["C", "2i", "2/3", "1/3", 0.2468], ["Bi", "1d", "1/3", "2/3", 0.5]], "relaxed_in": "r²SCAN", "starting_structure": "a calculated one from the Open Quantum Materials Database"}, "ground_state": {"method": "r²SCAN", "program": "dft", "energy_above_hull_meV_per_atom": 69, "magnetic_order": "none"}, "notes_on_the_results": {"notes": ["The free electrons' plasma energy is 4.07 eV (4.8 across c and 1.8 along c). The plasmon is given for light polarised across c, where the crystal conducts best. That polarisation's ε₁ first rises through zero at 2.35 eV, but with an ε₂ of 14 that is too damped to count as a plasmon. The lowest zero that is sharp, or has little loss, is the plasmon at 16.29 eV.", "Up to 8 eV, the mean ε₂ of the transitions between bands has a local peak of 16 at 3.5 eV. For light polarised across c, the ε₂ of the transitions between bands is already over 1 at 0.3 eV, the lowest energy that is looked at, so no onset is given. A clear window, in which it stays under 1 just above the plasmon, is looked for only where the plasmon lies under 5 eV.", "At 633 nm, by axis, ε is −1.8 + 18i across c and 2.0 + 18i along c. Depending on the polarisation, it reflects 54% across c and 50% along c, a contrast of 4 points.", "Between 0.5 and 5 eV, a small sphere of it in water absorbs with its most prominent peak at 2.44 eV, where its cross-section for each volume is 18 μm² per μm³ and ε is 1.0 + 11i for the polarisation that absorbs most. By 5 eV that cross-section has risen further, to 46. The sphere's plasmon needs ε₁ near −3.5 and a small ε₂.", "From 0.41 eV to 1.51 eV, ε₁ is negative for one polarisation and positive for another, and that is the widest of several such stretches. But to count as hyperbolic it has to be larger in size than ε₂ in both, and no such range is 0.05 eV wide. Within that stretch it comes nearest at 1.32 eV, where ε is −9.6 + 26i across c and 12 + 26i along c."]}, "run_times": {"this_property": ["r²SCAN single point with independent-particle optics (8 atoms, 784 k-points, 96 bands, k·p interpolation between the k-points): 97 s on 4 vCPUs (Intel Xeon)."]}}